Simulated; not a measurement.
{"formula": "WPt9Al2", "space_group": "P4/mmm", "property": "pair of antisites", "of": {"defect": "Al and W on each other's sites", "charge": 0}, "method": {"name": "r²SCAN supercell, relaxed in a fixed cell", "program": "dft", "known_error": "It wasn't checked against measurement; in our tests larger cells changed it by up to 0.52 eV, and may change it by more where the two atoms aren't neighbours or leave their sites."}, "notes": ["Two nearby atoms of unlike elements, from among Al, Pt and W, were exchanged in a supercell of 96 atoms that repeats every 11.1 Å, and all atoms were relaxed in the fixed cell.", "An element's sites are numbered in the order in which the structure lists them.", "The values leave out spin–orbit coupling."], "caution": "Some of these results are doubtful; see the notes after them.", "values": {"energy_to_exchange_two_nearby_atoms_eV": -0.03}, "structure": {"cell": {"a": 3.912, "c": 11.738}, "sites": [["W", "1a", 0, 0, 0], ["Pt", "1c", 0.5, 0.5, 0], ["Pt", "2e", 0, 0.5, 0.5], ["Pt", "2h", 0.5, 0.5, 0.3323], ["Pt", "4i", 0, 0.5, 0.1641], ["Al", "2g", 0, 0, 0.343]], "relaxed_in": "r²SCAN", "starting_structure": "a calculated one, made by putting other elements into a structure from the Materials Project or the Crystallography Open Database and relaxing it with the learned potential PET-OMat"}, "ground_state": {"method": "r²SCAN", "program": "dft", "energy_above_hull_meV_per_atom": 28, "magnetic_order": "none"}, "notes_on_the_results": {"notes": ["The cheapest pair is Al–W (4.03 Å), whose exchange takes −0.03 eV. Since that is below zero, the crystal is lower with some atoms exchanged than in this order.", "The mean distance to the atoms that were nearest to each site goes from 2.78 to 2.75 Å with W on Al's site (12 Pt) and from 2.75 to 2.77 Å with Al on W's site (12 Pt).", "A learned potential (PET-OMat) gave DFT its first guesses, and found no other low minimum by pushing the atoms around this pair, leaving aside any in which it goes back. Also relaxed: Pt4–W (2.75 Å), 0.16 eV higher; Pt1–W (2.77 Å), 0.29 eV higher. Part of that comparison is only on the relaxation's coarser k-points. Further pairs were relaxed only with that potential, which puts Al–Pt2 (2.69 Å), Al–Pt3 (2.77 Å), Pt3–W (4.78 Å) and 3 more higher, though it can misrank them."]}, "run_times": {"this_property": ["The learned potential PET-OMat, relaxations of a supercell with an antisite pair (96 atoms, 9 defect positions): 54 s on 16 vCPUs (AMD EPYC).", "r²SCAN relaxation in a fixed cell, 4 runs (96 atoms, 3×3×3 k-mesh): from 67 s (4 steps) to 5.8 min (6 steps) on 16 vCPUs (Intel Xeon), summing to 13 min.", "r²SCAN single point, 8 runs (96 atoms): from 2.1 min (96 k-points) to 7.3 min (3×3×3 k-mesh, spin-polarised) on 16 vCPUs, summing to 35 min.", "r²SCAN single point, 2 runs (12 atoms): 18 s (216 k-points) and 37 s (768 k-points) on 4 vCPUs (Intel Xeon).", "Together these used 13 vCPU-hours.", "Its runs, timed or not, include those on the perfect crystal."]}}